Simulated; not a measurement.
{"formula": "CaAl2Si2O7(OH)2·H2O", "space_group": "Cmcm", "property": "the elastic constants, and the bulk, shear and Young's moduli, in a hybrid", "method": {"name": "small strains in a hybrid, starting from the crystal as relaxed in HSEsol", "program": "dft", "run_in": "HSEsol", "in_general": "The crystal is strained slightly along each independent direction, in the hybrid that relaxed it and its own magnetic order. Each cell's atoms are relaxed on a coarse k-mesh, and r²SCAN's change of stress on a fine one corrects for that, except in a magnetic or correlated insulator, or where a strain nearly closes r²SCAN's gap. The moduli are Hill's means at 0 K. The DFT code relaxes the crystal and each strained cell's atoms, and gives the stresses. Our own scripts combine them and fit the constants."}, "values": {"bulk_modulus_in_GPa": null, "shear_modulus_in_GPa": null, "Young's_modulus_in_GPa": null}, "structure": {"cell": {"a": 5.783, "b": 8.766, "c": 13.036}, "sites": [["Ca", "4c", 0, 0.1652, 0.25], ["Al", "8d", 0.25, 0.25, 0], ["H", "8f", 0, 0.0332, 0.5646], ["H", "8f", 0, 0.1628, 0.6872], ["Si", "8f", 0, 0.4822, 0.6324], ["O", "4c", 0, 0.4499, 0.25], ["O", "4c", 0, 0.8972, 0.25], ["O", "8f", 0, 0.142, 0.5526], ["O", "8f", 0, 0.3606, 0.0643], ["O", "16h", 0.2302, 0.3814, 0.6154]], "relaxed_in": "HSEsol", "starting_structure": "a measured one from the Crystallography Open Database"}, "notes_on_the_results": {"notes": ["There are no elastic constants in HSEsol. The strained cells are first relaxed in r²SCAN, from HSEsol's structure. There a strain of about 1% moves atoms by up to 0.29 Å, too far for the stresses to be taken as linear in it. So in that functional, and at that lattice, the crystal is very soft along that motion, or unstable. Atoms of the site O2 move furthest, one of them roughly along a, under the strain ε₃ = −1%, ε₆ = +1.5% (x along a and y in the plane of a and b)."]}, "run_times": {"this_calculation": ["r²SCAN relaxation in a fixed cell for the elastic constants, 7 runs (38 atoms, 64 k-points): from 16 s (6 steps) to 49 s (8 steps) on 16 vCPUs, summing to 3.8 min."]}}